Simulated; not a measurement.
{"formula": "La2BiO2", "space_group": "I4/mmm", "property": "dilute substitutional solute", "of": {"solute": "Cu"}, "method": {"name": "r²SCAN supercell, relaxed in a fixed cell and corrected for its strain", "program": "dft", "known_error": "In pure non-magnetic metals, plain r²SCAN missed 22 measured heats of solution by 0.13 eV on average and up to 0.5, 32 changes of volume by 0.6 Å³ and up to 3.8, with transition metals' the worst, and 18 bindings with a vacancy by 0.07 eV and up to 0.2, and all three heats at saturation were 0.3 to 0.7 eV too high; no compound was checked."}, "notes": ["Those differ slightly, which adds to the error of any difference between the runs, and can by itself fail a check.", "One atom of Cu took the place of one of Bi or O or La in a supercell of 50 atoms that repeats every 9.6 Å, and the atoms were relaxed in the fixed cell. Each of three unlike sites was calculated.", "No site between the atoms was calculated. Each relaxation kept its starting symmetry, so a lower form with less would have been missed. Zero-point motion and the entropy of vibrations are left out.", "The values leave out spin–orbit coupling."], "caution": "Some of these results are doubtful; see the notes after them.", "values": {"replaces": "Bi", "heat_of_solution_from_its_element_eV": 0.65, "chemical_potential_of_the_replaced_atom_for_that_heat_from_its_element_eV": -1.52, "heat_of_solution_at_saturation_eV": 0.65, "change_of_volume_Å3_per_solute_atom": -4.1}, "structure": {"cell": {"a": 4.077, "c": 14.239}, "sites": [["La", "4e", 0, 0, 0.3353], ["Bi", "2a", 0, 0, 0], ["O", "4d", 0, 0.5, 0.25]], "relaxed_in": "r²SCAN", "starting_structure": "a calculated one from the Materials Project"}, "ground_state": {"method": "r²SCAN", "program": "dft", "energy_above_hull_meV_per_atom": 0, "magnetic_order": "none"}, "notes_on_the_results": {"notes": ["Its heat of solution on Bi is 0.65 eV, counted from fcc Cu (space group Fm-3m). That is for the growth of the host that favours the solute most, with a chemical potential, counted from the element at 0 K, of −1.52 eV for Bi, in equilibrium with solid La₃BiO₃ (structure by analogy). It would be 2.20 eV on O and 3.19 eV on La, in the growth that favours each. So those differences aren't site preferences. In a growth in which the host is poorest in Bi, the Cu prefers the site of Bi to that of O by 1.55 eV. In a growth in which the host is poorest in O, the Cu prefers the site of Bi to that of O by 1.55 eV. In a growth in which the host is poorest in La, the Cu prefers the site of Bi to that of La by 1.03 eV. None of the compounds of Cu that were calculated would form first in that growth, so the heat at saturation is the same. The higher that is, the less dissolves.", "Relaxing moves the nearest atoms: 8 La by 0.01 Å outwards on average; 4 Bi by 0.08 Å inwards on average; 8 O by under 0.01 Å on average. By the cell's stress and the host's bulk modulus, each atom of Cu would shrink the crystal by 4.1 Å³, or 18% of a mean atom's volume. The Cu has next to no moment.", "With the Cu on O, a check fails. The electrons or holes that it frees crowd the bands of so small a supercell, which can make its energy far too high. That bears on no value, but does on any figure above for that site or pair."]}, "run_times": {"this_property": ["Choice of a supercell: 3 s on 16 vCPUs (AMD EPYC).", "r²SCAN single point, 3 runs (5 atoms, 1,280 k-points): 21 to 27 s each on 4 vCPUs (AMD EPYC), summing to 75 s.", "r²SCAN single point, 9 runs (50 atoms): from 52 s (18 k-points, spin-polarised) to 11 min (128 k-points, spin-polarised) on 16 vCPUs (AMD EPYC), summing to 30 min.", "r²SCAN relaxation in a fixed cell, 7 runs (50 atoms, 18 k-points): from 45 s (5 steps) to 3.3 min (spin-polarised, 6 steps) on 16 vCPUs (AMD EPYC), summing to 14 min.", "r²SCAN single point (50 atoms, 128 k-points, spin-polarised): 33 min on 16 vCPUs (AMD EPYC).", "Together these used 21 vCPU-hours.", "Its runs, timed or not, include those on the perfect crystal, but not any shared ones behind its elements' energies and its competing phases."]}}